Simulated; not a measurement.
{"formula": "Ta8W", "space_group": "I4/mmm", "property": "shifts of the vibrations at Γ with pressure", "method": {"name": "harmonic modes at Γ, from force constants by perturbation theory in r²SCAN, in cells with 2% less and more volume, with the shape and atoms relaxed", "program": "The DFT code, with our own scripts for the modes and their slopes", "known_error": "In our only test on a metal, Sb, the slope was nearly twice the measured one, while in 14 insulators without moments, half of 62 measured slopes, all under 10 cm⁻¹ per GPa, were met within 0.4."}, "notes": ["A Grüneisen parameter is −d ln ν/d ln V, and a slope is that times the frequency over the bulk modulus, both at zero pressure and 0 K.", "In our tests, two codes' Grüneisen parameters differed by up to 0.15 for lines above 170 cm⁻¹, and mostly by up to 0.4 for those from 90 to 150, and none under 90 was compared. For a line near 90 cm⁻¹ that pressure softens fast, they were −5.9 and −4.4.", "The k-points can move a metal's low modes far: in our tests a denser mesh raised one by half in one metal, and made a large imaginary one real in another.", "The values leave out spin–orbit coupling."], "caution": "Some of these results are doubtful; see the notes after them.", "values": {"highest_mode_slope_cm-1_per_GPa": 1.3, "highest_mode_gruneisen_parameter": 1.7, "least_gruneisen_parameter_of_modes_from_50_cm-1": 0.9, "modes": [{"frequency_cm-1": 98, "symmetry": "B1g", "allowed_in": "Raman", "gruneisen_parameter": 1.3, "slope_cm-1_per_GPa": 0.6, "kinetic_energy_and_motion": "Ta 100%"}, {"frequency_cm-1": 114, "symmetry": "B1u", "allowed_in": "neither Raman nor infrared", "gruneisen_parameter": 0.9, "slope_cm-1_per_GPa": 0.5, "kinetic_energy_and_motion": "Ta 100%"}, {"frequency_cm-1": 115, "symmetry": "Eg", "allowed_in": "Raman", "gruneisen_parameter": 1.0, "slope_cm-1_per_GPa": 0.6, "kinetic_energy_and_motion": "Ta 100%"}, {"frequency_cm-1": 118, "symmetry": "B2g", "allowed_in": "Raman", "gruneisen_parameter": 2.7, "slope_cm-1_per_GPa": 1.5, "kinetic_energy_and_motion": "Ta 100%"}, {"frequency_cm-1": 144, "symmetry": "A1g", "allowed_in": "Raman", "gruneisen_parameter": 1.9, "slope_cm-1_per_GPa": 1.3, "kinetic_energy_and_motion": "Ta 100%"}, {"frequency_cm-1": 147, "symmetry": "B2g", "allowed_in": "Raman", "gruneisen_parameter": 1.5, "slope_cm-1_per_GPa": 1.1, "kinetic_energy_and_motion": "Ta 100%"}, {"frequency_cm-1": 149, "symmetry": "Eg", "allowed_in": "Raman", "gruneisen_parameter": 1.7, "slope_cm-1_per_GPa": 1.2, "kinetic_energy_and_motion": "Ta 100%"}, {"frequency_cm-1": 154, "symmetry": "Eu", "allowed_in": "infrared", "gruneisen_parameter": 1.4, "slope_cm-1_per_GPa": 1.1, "kinetic_energy_and_motion": "Ta 82%, W 18%"}, {"frequency_cm-1": 155, "symmetry": "A1g", "allowed_in": "Raman", "gruneisen_parameter": 1.8, "slope_cm-1_per_GPa": 1.3, "kinetic_energy_and_motion": "Ta 100%"}, {"frequency_cm-1": 157, "symmetry": "B1g", "allowed_in": "Raman", "gruneisen_parameter": 1.7, "slope_cm-1_per_GPa": 1.3, "kinetic_energy_and_motion": "Ta 100%"}], "other_modes_as_cm-1_and_gruneisen_parameter": [[80, 1.7], [93, 1.3], [115, 0.9], [138, 1.9], [150, 1.6], [152, 1.6], [152, 1.4], [154, 1.6]], "bulk_modulus_GPa": 210, "percent_change_of_axes_for_1_percent_of_volume": {"a": 0.34, "c": 0.33}}, "structure": {"cell": {"a": 9.884, "c": 3.274}, "sites": [["Ta", "8h", 0.3371, 0.3371, 0], ["Ta", "8i", 0.3344, 0, 0], ["W", "2a", 0, 0, 0]], "relaxed_in": "r²SCAN", "starting_structure": "a calculated one from the Alexandria database"}, "ground_state": {"method": "r²SCAN", "program": "dft", "energy_above_hull_meV_per_atom": 12, "magnetic_order": "none"}, "notes_on_the_results": {"notes": ["If it's really a metal, free electrons largely hide the infrared lines.", "A separate calculation of its harmonic spectrum, by frozen waves, found no imaginary mode at its own wavevectors."]}, "run_times": {"this_property": ["r²SCAN relaxation in a fixed cell, 7 runs (9 atoms, 648 k-points, 3 steps): 20 to 35 s each on 16 vCPUs, summing to 3.3 min.", "r²SCAN DFPT Γ-point phonons with their ground state, 3 runs (9 atoms, 648 k-points): 20 to 27 min each on 16 vCPUs (AMD EPYC), summing to 70 min.", "Together these used 20 vCPU-hours."]}}